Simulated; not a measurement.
{"formula": "Cu2NiSn", "space_group": "P4/mmm", "property": "electric field gradients and quadrupole couplings", "method": {"name": "r²SCAN", "program": "our DFT code", "known_error": "In our tests on 74 crystals, 83 quadrupole couplings of various elements lay typically 10% from the measured ones, and within 25% four times in five, though small ones can be far off."}, "notes": ["The gradients are for atoms at rest. Vzz is the tensor's principal value of largest size. A coupling is the size of eQVzz/h, for the isotope's tabulated quadrupole moment Q (Stone, IAEA, INDC(NDS)-0833, 2021).", "Spin–orbit coupling is left out, which can move the gradients at and beside Sn. In our tests it moved some heavy elements' by next to nothing, and Bi's in Bi₂Se₃ by over half.", "The gradient at Ni is less sure than the known error says. In our repeats of gradients over 0.3 × 10²¹ V/m² that passed our other checks, our DFT code's and VASP's sizes differed by over a quarter at 17 of 48 sites of Ni and 12 of 44 of Ir, against 4% of all others."], "caution": "Some of these results are doubtful; see the notes after them.", "structure": {"cell": {"a": 3.703, "c": 3.919}, "sites": [["Cu", "2e", 0, 0.5, 0.5], ["Ni", "1a", 0, 0, 0], ["Sn", "1c", 0.5, 0.5, 0]], "relaxed_in": "r²SCAN", "starting_structure": "a calculated one from the Alexandria database"}, "values": {"sites": {"Cu": {"Vzz_1e21_V_per_m2": -3.67, "asymmetry": 0.37, "Vzz_axis": "at right angles to c", "isotope": "63Cu", "quadrupole_coupling_size_MHz": 19.5, "highest_NQR_line_MHz": 9.98}, "Ni": {"Vzz_1e21_V_per_m2": -4.67, "asymmetry": 0.0, "isotope": "61Ni", "quadrupole_coupling_size_MHz": 18.3, "highest_NQR_line_MHz": 9.15}, "Sn": {"Vzz_1e21_V_per_m2": 4.32, "asymmetry": 0.0}}}, "ground_state": {"method": "r²SCAN", "program": "our DFT code", "energy_above_hull_meV_per_atom": 107, "magnetic_order": "none"}, "notes_on_the_results": {"notes": ["By Löwdin's projections, Cu's d orbitals hold 9.76 electrons, and dxy + dx²−y² − (dxz + dyz)/2 − dz² is −0.04, with z along the axis of Vzz. These counts move charge from anions to cations, so they compare only between sites with like neighbours, and to about 0.03 electron. A positive imbalance makes Vzz more positive, but uneven p orbitals, which aren't counted, often outweigh it.", "At Ni and Sn, a coarser mesh of k-points may change the gradient by up to a quarter, or by 0.04 × 10²¹ V/m² where it is small."]}, "run_times": {"this_property": ["Our DFT code, r²SCAN single point with electric field gradients (4 atoms, 18,000 k-points): 28 s on 16 vCPUs (Intel Xeon).", "Our DFT code, r²SCAN single point with electric field gradients (4 atoms, 7,168 k-points): 29 s on 4 vCPUs (Intel Xeon).", "Our DFT code, r²SCAN single point (4 atoms, 3,920 k-points): 26 s on 4 vCPUs (Intel Xeon).", "Together these used 11 vCPU-minutes."]}}